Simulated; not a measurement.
{"formula": "Mg3Nb6O11", "space_group": "P-3m1", "property": "pair of antisites", "of": {"defect": "Mg and Nb on each other's sites", "charge": 0}, "method": {"name": "r²SCAN supercell, relaxed in a fixed cell", "program": "dft", "known_error": "It wasn't checked against measurement; in seven tests a larger cell changed it by up to 0.34 eV, and may change it by more where the two atoms aren't neighbours or leave their sites."}, "notes": ["Two nearby atoms of unlike elements, from among Mg and Nb, were exchanged in a supercell of 120 atoms that repeats every 10.5 Å, and all atoms were relaxed in the fixed cell.", "Only the neutral defect was calculated, though in a crystal with a gap a charged one may cost less.", "An element's sites are numbered in the order in which the structure lists them."], "values": {"energy_to_exchange_two_nearby_atoms_eV": 2.68}, "structure": {"cell": {"a": 6.049, "c": 7.467}, "sites": [["Mg", "1a", 0, 0, 0], ["Mg", "2d", "1/3", "2/3", 0.0764], ["Nb", "6i", 0.1544, 0.8456, 0.653], ["O", "2d", "1/3", "2/3", 0.8124], ["O", "3f", 0.5, 0, 0.5], ["O", "6i", 0.1559, 0.8441, 0.1733]], "relaxed_in": "r²SCAN", "starting_structure": "a measured one from the Crystallography Open Database"}, "ground_state": {"method": "r²SCAN", "program": "dft", "energy_above_hull_meV_per_atom": 0, "magnetic_order": "none"}, "notes_on_the_results": {"notes": ["The cheapest pair is Mg1–Nb (3.05 Å), whose exchange takes 2.68 eV.", "The mean distance to the atoms that were nearest to each site goes from 2.08 to 2.14 Å with Nb on Mg1's site and from 2.13 to 2.10 Å with Mg on Nb's site.", "The crystal's gap in r²SCAN is 0.50 eV, and the swap leaves no level deep in it, and no free electrons or holes. Its filled levels lie up to about 0.1 eV above the valence band.", "A learned potential (PET-OMat) gave DFT its first guesses. It also pushed the atoms around this pair to look for other minima, and the lowest that it reached in that way led DFT to a higher form. Also relaxed: Mg1–Nb (3.05 Å) from a pushed guess, 0.51 eV higher; Mg2–Nb (3.64 Å), 1.34 eV higher. A further pair was relaxed only with that potential, which puts Mg2–Nb (3.68 Å) higher, though it can misrank them.", "The remaining notes are on the crystal's structure and ground state.", "At its size, the gap in r²SCAN is typically 20 to 40% too narrow, by our tests, and can be under half the real one."]}, "run_times": {"this_property": ["The learned potential PET-OMat, relaxations of a supercell with an antisite pair (120 atoms, 3 defect positions): 63 s on 16 vCPUs (AMD EPYC).", "r²SCAN relaxation in a fixed cell, 5 runs (120 atoms, 12 k-points): from 6.5 min (6 steps) to 96 min (spin-polarised, 6 steps) on 16 vCPUs, summing to 2.5 h.", "r²SCAN single point, 7 runs (120 atoms): from 5.7 min to 13 min (both of those: 12 k-points, spin-polarised) on 16 vCPUs, summing to 61 min.", "r²SCAN single point (20 atoms, 72 k-points): 5 s on 4 vCPUs (AMD EPYC).", "Together these used 57 vCPU-hours.", "Its runs, timed or not, include those on the perfect crystal."]}}